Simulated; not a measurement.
{"formula": "Sr2Ti3O8", "space_group": "C2/m", "property": "band gap under pressure", "method": {"name": "r²SCAN, from cells of slightly less and more volume with the shape and atoms relaxed, at 0 K", "program": "dft", "known_error": "In our tests of r²SCAN on nine mostly stiff crystals without moments, the gap's dE/d ln V was on average 1.0 eV from the measured one and its dE/dP 7 meV per GPa, though a soft crystal's error per GPa can be many times that."}, "notes": ["The remaining notes are on the crystal's structure and ground state.", "In a wide-gap oxide of Ti, V, Nb, Ta, Mo or W, the gap in r²SCAN is typically 0 to 15% below the measured edge of absorption, by our tests."], "caution": "Some of these results are doubtful; see the notes after them.", "structure": {"cell": {"a": 11.724, "b": 6.137, "c": 5.12, "beta": 110.07}, "sites": [["Sr", "4i", 0.2758, 0, 0.832], ["Ti", "2a", 0, 0, 0], ["Ti", "4h", 0, 0.2652, 0.5], ["O", "4i", 0.0947, 0, 0.3994], ["O", "4i", 0.3988, 0, 0.5316], ["O", "8j", 0.0961, 0.2176, 0.8861]], "relaxed_in": "r²SCAN", "starting_structure": "a calculated one, made by putting other elements into a structure from the Materials Project or the Crystallography Open Database and relaxing it with the learned potential PET-OMat"}, "values": {"gap_slope_with_pressure_meV_per_GPa": 10.4, "gap_slope_with_log_volume_eV": -1.36, "least_direct_gap_slope_with_log_volume_eV": -1.49, "hydrostatic_bulk_modulus_GPa": 130}, "ground_state": {"method": "r²SCAN", "program": "dft", "energy_above_hull_meV_per_atom": 46, "band_gap_eV": 3.25, "magnetic_order": "none"}, "notes_on_the_results": {"notes": ["With 2% less and more volume (steps of 0.02 in ln V), and the shape and atoms relaxed, the pressure changes by +2.72 and −2.50 GPa, which is a bulk modulus of 130 GPa. Each 1% of volume changes a by 0.46%, b by 0.33% and c by 0.23%, and the angles too.", "The r²SCAN gap changes by +27 meV when squeezed and by −28 meV when stretched, so dE/d ln V is −1.36 eV and dE/dP is 10.4 meV per GPa.", "The least direct gap changes by +28 meV when squeezed and by −32 meV when stretched, so its dE/d ln V is −1.49 eV and its dE/dP is 11.5 meV per GPa.", "Its elastic constants didn't settle whether the structure is mechanically stable, and these results are for it with its symmetry kept."]}, "run_times": {"this_property": ["r²SCAN relaxation in a fixed cell, 7 runs (13 atoms, 216 k-points): from 13 s (2 steps) to 20 s (5 steps) on 16 vCPUs, summing to 1.9 min.", "r²SCAN single point with band energies, 3 runs (13 atoms, 60 k-points, bands at 65 k-points): 13 to 15 s each on 4 vCPUs (AMD EPYC), summing to 43 s.", "Together these used 33 vCPU-minutes."]}}